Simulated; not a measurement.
{"formula": "Zr3Ti4", "space_group": "P6_3/m", "property": "optical response and colour of a metal", "method": {"name": "r²SCAN", "program": "dft", "known_error": "In our tests on 21 metals, its reflectance near 633 nm missed the measured one by 4 percentage points in the median, but by 19 to 28 in copper, TiN and AuAl₂, and in an earlier test by 38 in VN."}, "notes": ["The spectrum is that of independent particles, without local fields or spin–orbit coupling. The free electrons' damping isn't calculated, but taken as 0.1 eV. The transitions between bands are smeared by 0.1 eV, and their lifetimes, which would smooth peaks and dips, are left out.", "A reflectance is a flat surface's at normal incidence, and the colour is that of its mirror reflection in daylight. They and ε are means over polarisations. The film is free-standing and has that mean ε, and the sunlight is AM1.5G. The sphere is far smaller than the wavelength, and a value for a range is a mean over photon energy.", "The lowest plasmon is taken as the first energy at which ε₁ rises through zero with an ε₂ under 2, or under 5 if that zero is sharp. The strongest peak of energy loss can lie far higher. Over 8 eV ε₁ often grazes zero, so the plasmon can be many eV wide, and another zero could have counted. Its energy hasn't been tested against measurement."], "values": {"unscreened_plasma_energy_of_free_electrons_eV": 2.49, "least_unscreened_plasma_energy_over_polarisations_eV": 2.19, "polarisation_of_plasmon_and_onset": "along c", "lowest_plasmon_eV": 9.48, "interband_onset_eV": null, "reflectance_percent": {"450 nm": 58, "550 nm": 60, "633 nm": 61, "650 nm": 61}, "permittivity_at_633_nm": {"ε1": -2.6, "ε2": 29}, "interband_ε2": {"0.5 eV": 68, "0.75 eV": 65, "1 eV": 52, "1.25 eV": 43, "1.5 eV": 34, "2 eV": 28, "3 eV": 16, "5 eV": 7.5}, "plasmonic_quality_−ε1/ε2_at_633_nm": 0.09, "colour_CIELAB": {"L*": 82, "a*": 0, "b*": 1, "C*": 1}, "sunlight_absorbed_by_an_opaque_piece_percent": 38, "daylight_through_a_10_nm_film_percent": 17, "width_of_hyperbolic_range_eV": 0.0, "absorption_of_a_small_sphere_in_water_um2_per_um3": {"400 to 700 nm": 13, "700 to 1350 nm": 3.8}, "mean_interband_ε2_from_800_to_2500_nm": 51}, "structure": {"cell": {"a": 8.175, "c": 4.83}, "sites": [["Zr", "6h", 0.4611, 0.0955, 0.25], ["Ti", "2c", "1/3", "2/3", 0.25], ["Ti", "6h", 0.0474, 0.8239, 0.25]], "relaxed_in": "r²SCAN", "starting_structure": "a calculated one from the Open Quantum Materials Database"}, "ground_state": {"method": "r²SCAN", "program": "dft", "energy_above_hull_meV_per_atom": 50, "magnetic_order": "none"}, "notes_on_the_results": {"notes": ["The free electrons' plasma energy is 2.49 eV (2.2 across c and 3.0 along c). The plasmon is given for light polarised along c, where the crystal conducts best. That polarisation's ε₁ first rises through zero at 0.36 eV, but with an ε₂ of 90 that is too damped to count as a plasmon. The lowest zero that is sharp, or has little loss, is the plasmon at 9.48 eV.", "For light polarised along c, the ε₂ of the transitions between bands is already over 1 at 0.3 eV, the lowest energy that is looked at, so no onset is given. A clear window, in which it stays under 1 just above the plasmon, is looked for only where the plasmon lies under 5 eV.", "At 633 nm, by axis, ε is 0.27 + 30i across c and −8.3 + 25i along c. Depending on the polarisation, it reflects 60% across c and 64% along c, a contrast of 4 points.", "The absorption of a small sphere of it in water has no strong, clear peak between 0.5 and 5 eV, but rises to 64 μm² per μm³ by 5 eV. The sphere's plasmon needs ε₁ near −3.5 and a small ε₂.", "From 0.80 eV to 1.96 eV, ε₁ is negative for one polarisation and positive for another, and that is the widest of several such stretches. But to count as hyperbolic it has to be larger in size than ε₂ in both, and no such range is 0.05 eV wide. Within that stretch it comes nearest at 1.08 eV, where ε is 8.0 + 44i across c and −11 + 61i along c."]}, "run_times": {"this_property": ["r²SCAN single point with independent-particle optics (14 atoms, 243 k-points, 237 bands, k·p interpolation between the k-points): 1.7 min on 4 vCPUs (AMD EPYC)."]}}